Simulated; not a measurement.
{"formula": "CrMnFeGa", "space_group": "F-43m", "property": "relaxed structure and formation energy", "method": {"name": "r²SCAN", "program": "dft", "known_error": "On magnetic metals in our tests, it missed measured formation enthalpies by 0.08 eV per atom and volumes by 2% on average. Its competing phases and elements may have used any of our builds. Put on one zero, their energies agreed within 0.13 meV per atom in nine of ten, but about one magnetic run in fifty ended in another state."}, "notes": ["A learned potential took the relaxation's first steps, and DFT finished it. No distortion of lower symmetry was looked for, except any that an order of spins or orbitals brings, so the crystal may be unstable against one.", "The hull is built from a list of measured and predicted phases of these elements, in the same method. Most of those were relaxed by a learned potential and then loosely by DFT, which in a few left the potential's cell as it was.", "In our tests the cohesive energies of 22 transition metals missed by 0.4 eV per atom on average, and a compound carries its elements' errors in proportion.", "The states at the Fermi level are averaged over about 0.1 eV.", "Our list of phases has no other structure of this formula, so none was compared.", "r²SCAN puts the magnetic metals Cr, Fe and Co too low in energy beside many of their compounds, so one that has been made can seem unstable, most of all where that element is among its competing phases. In our tests, the formation energies of CoSb, Co₂P, Zr₂Co, HfCo₂, FeGe, FeSi and Cr₃Si lay about 0.1 to 0.2 eV per atom above measured ones, but those of Pt's alloys with Cr or Fe (CrPt₃, FePt, FePt₃ and Fe₃Pt) lay about as far below.", "r²SCAN can give a metal moments that are too large, or that the real one lacks, and can choose the wrong order."], "values": {"formation_energy_eV_per_atom": -0.035, "energy_above_hull_meV_per_atom": 98, "cohesive_energy_eV_per_atom": 3.59, "band_gap_eV": 0.0, "states_at_fermi_level_per_eV_per_atom": 0.62, "unenhanced_sommerfeld_coefficient_mJ_per_K2_per_mol_of_atoms": 1.47, "density_g_per_cm3": 7.54, "volume_Å3_per_atom": 12.81, "magnetic_order": "ferrimagnetic", "kind_of_order_is_decided_in_this_method": true, "net_moment_μB_per_formula_unit": 0.03, "dimensions_of_bonding": 3, "is_polar": false, "nearest_neighbours_Å": {"Cr–Ga": 2.55, "Cr–Mn": 2.55, "Mn–Fe": 2.55}, "neighbours": {"Cr": "4 Mn at 2.55 Å, 4 Ga at 2.55 Å and 6 Fe at 2.95 Å", "Mn": "4 Cr at 2.55 Å, 4 Fe at 2.55 Å and 6 Ga at 2.95 Å", "Fe": "4 Mn at 2.55 Å, 4 Ga at 2.55 Å and 6 Cr at 2.95 Å", "Ga": "4 Cr at 2.55 Å, 4 Fe at 2.55 Å and 6 Mn at 2.95 Å"}, "lowest_mixture_of_other_formulas": [{"formula": "Fe3Ga", "space_group": "Pm-3m", "share_of_atoms": 0.333, "formation_energy_eV_per_atom": -0.126, "structure_is_from": "the Materials Project"}, {"formula": "Mn2CrGa", "space_group": "Fm-3m", "share_of_atoms": 0.333, "formation_energy_eV_per_atom": -0.153, "structure_is_by_analogy": true}, {"formula": "MnGa", "space_group": "P4/mmm", "share_of_atoms": 0.167, "formation_energy_eV_per_atom": -0.236, "structure_is_from": "the Materials Project"}, {"formula": "Cr", "share_of_atoms": 0.167}], "energy_above_that_mixture_meV_per_atom": 98}, "structure": {"cell": {"a": 5.895}, "sites": [["Cr", "4a", 0, 0, 0], ["Mn", "4c", 0.25, 0.25, 0.25], ["Fe", "4b", 0.5, 0.5, 0.5], ["Ga", "4d", 0.75, 0.75, 0.75]], "relaxed_in": "r²SCAN", "before_relaxation": {"source": "a calculated one from the Alexandria database", "space_group": "F-43m", "cell": {"a": 5.835}, "sites": [["Cr", "4a", 0, 0, 0], ["Mn", "4c", 0.25, 0.25, 0.25], ["Fe", "4b", 0.5, 0.5, 0.5], ["Ga", "4d", 0.75, 0.75, 0.75]]}}, "notes_on_the_results": {"notes": ["The formation energy is relative to antiferromagnetic bcc Cr, antiferromagnetic δ-Mn (lower in r²SCAN than its usual form), ferromagnetic bcc Fe and α-Ga."]}, "run_times": {"relaxation_and_ground_state": ["The learned potential PET-OMat, first guess at the structure, which DFT may not use (4 atoms): 13 s on 4 vCPUs (AMD EPYC).", "r²SCAN single point, 18 runs: from 7 s (4 atoms, 9×9×9 k-mesh, light settings) to 32 s (8 atoms, 432 k-points, spin-polarised, light settings) on 4 vCPUs (Intel Xeon), summing to 4.8 min.", "r²SCAN relaxation, 4 runs (4 atoms, 9×9×9 k-mesh, spin-polarised): from 19 s (5 steps) to 26 s (4 steps) on 4 vCPUs (Intel Xeon), summing to 87 s.", "r²SCAN relaxation, 5 runs (spin-polarised): from 14 s (4 atoms, 16×16×16 k-mesh, 5 steps) to 26 s (8 atoms, 392 k-points, 11 steps) on 16 vCPUs (Intel Xeon), summing to 88 s.", "r²SCAN single point (4 atoms, 8×8×8 k-mesh, spin-polarised, light settings): 12 s on 4 vCPUs (Intel Xeon).", "r²SCAN single point with band energies, 2 runs (4 atoms, 16×16×16 k-mesh, spin-polarised): 33 s (bands at 8 k-points) and 40 s (bands at 145 k-points) on 4 vCPUs (Intel Xeon).", "Together these used 55 vCPU-minutes."]}}